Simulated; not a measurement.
{"formula": "Ni2Sb3", "space_group": "R-3c", "property": "optical response and colour of a metal", "method": {"name": "r²SCAN", "program": "dft", "known_error": "In our tests on 21 metals, its reflectance near 633 nm missed the measured one by 4 percentage points in the median, but by 19 to 28 in copper, TiN and AuAl₂, and in an earlier test by 38 in VN."}, "notes": ["The spectrum is that of independent particles, without local fields or spin–orbit coupling. The free electrons' damping isn't calculated, but taken as 0.1 eV. The transitions between bands are smeared by 0.1 eV, and their lifetimes, which would smooth peaks and dips, are left out.", "A reflectance is a flat surface's at normal incidence, and the colour is that of its mirror reflection in daylight. They and ε are means over polarisations. The film is free-standing and has that mean ε, and the sunlight is AM1.5G. The sphere is far smaller than the wavelength, and a value for a range is a mean over photon energy.", "The lowest plasmon is taken as the first energy at which ε₁ rises through zero with an ε₂ under 2, or under 5 if that zero is sharp. The strongest peak of energy loss can lie far higher. Over 8 eV ε₁ often grazes zero, so the plasmon can be many eV wide, and another zero could have counted. Its energy hasn't been tested against measurement."], "structure": {"cell": {"a": 6.672, "c": 15.333}, "sites": [["Ni", "12c", 0, 0, 0.1625], ["Sb", "18e", 0.3347, 0, 0.25]], "relaxed_in": "r²SCAN", "starting_structure": "a calculated one from the Open Quantum Materials Database"}, "values": {"unscreened_plasma_energy_of_free_electrons_eV": 3.79, "least_unscreened_plasma_energy_over_polarisations_eV": 3.68, "polarisation_of_plasmon_and_onset": "none, as they are those of the mean ε", "lowest_plasmon_eV": 16.9, "interband_onset_eV": null, "reflectance_percent": {"450 nm": 59, "550 nm": 61, "633 nm": 61, "650 nm": 62}, "permittivity_at_633_nm": {"ε1": -5.2, "ε2": 26}, "interband_ε2": {"0.5 eV": 47, "0.75 eV": 89, "1 eV": 58, "1.25 eV": 38, "1.5 eV": 38, "2 eV": 25, "3 eV": 19, "5 eV": 6.7}, "plasmonic_quality_−ε1/ε2_at_633_nm": 0.2, "colour_CIELAB": {"L*": 82, "a*": 0, "b*": 1, "C*": 1}, "sunlight_absorbed_by_an_opaque_piece_percent": 35, "daylight_through_a_10_nm_film_percent": 17, "width_of_hyperbolic_range_eV": 0.0, "absorption_of_a_small_sphere_in_water_um2_per_um3": {"400 to 700 nm": 12, "700 to 1350 nm": 3.6}, "mean_interband_ε2_from_800_to_2500_nm": 55}, "ground_state": {"method": "r²SCAN", "program": "dft", "energy_above_hull_meV_per_atom": 39, "magnetic_order": "none"}, "notes_on_the_results": {"notes": ["The free electrons' plasma energy is 3.79 eV (3.7 across c and 4.0 along c). The mean ε₁ first rises through zero at 0.51 eV, but with an ε₂ of 57 that is too damped to count as a plasmon. The lowest zero that is sharp, or has little loss, is the plasmon at 16.90 eV.", "Up to 8 eV, the mean ε₂ of the transitions between bands has a local peak of 89 at 0.8 eV. It is already over 1 at 0.3 eV, the lowest energy that is looked at, so no onset is given. A clear window, in which it stays under 1 just above the plasmon, is looked for only where the plasmon lies under 5 eV.", "At 633 nm, by axis, ε is −8.6 + 28i across c and 1.5 + 22i along c. Depending on the polarisation, it reflects 65% across c and 54% along c, a contrast of 11 points.", "The absorption of a small sphere of it in water has no strong, clear peak between 0.5 and 5 eV, but rises to 78 μm² per μm³ by 5 eV. The sphere's plasmon needs ε₁ near −3.5 and a small ε₂.", "From 1.92 eV to 2.72 eV, ε₁ is negative for one polarisation and positive for another, and that is the widest of several such stretches. But to count as hyperbolic it has to be larger in size than ε₂ in both, and no such range is 0.05 eV wide. Within that stretch it comes nearest at 2.08 eV, where ε is −8.4 + 26i across c and 3.5 + 23i along c."]}, "run_times": {"this_property": ["r²SCAN single point with independent-particle optics (10 atoms, 7×7×7 k-mesh, 159 bands, k·p interpolation between the k-points): 2.0 min on 4 vCPUs (AMD EPYC)."]}}